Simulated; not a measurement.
{"formula": "NaHI2", "space_group": "Pnma", "property": "electric field gradients and quadrupole couplings", "method": {"name": "r²SCAN+rVV10", "program": "dft", "known_error": "In our tests on 74 crystals, 83 quadrupole couplings of various elements lay typically 10% from the measured ones, and within 25% four times in five, though small ones can be far off."}, "notes": ["The gradients are for atoms at rest. Vzz is the tensor's principal value of largest size. A coupling is the size of eQVzz/h, for the isotope's tabulated quadrupole moment Q (Stone, IAEA, INDC(NDS)-0833, 2021). A site's number counts its element's sites in the structure's order.", "Spin–orbit coupling is left out, which can move the gradients at and beside I. In our tests it moved some heavy elements' by next to nothing, and Bi's in Bi₂Se₃ by over half.", "Our tests had no ²H.", "The remaining notes are on the crystal's structure and ground state.", "The gap of a halide in r²SCAN+rVV10 is typically 25 to 35% too narrow, by our tests.", "With spin–orbit coupling a gap in r²SCAN+rVV10 is usually too narrow, so it needn't be nearer the real one than the gap without."], "values": {"sites": {"Na": {"Vzz_1e21_V_per_m2": 0.2, "asymmetry": 0.1, "isotope": "23Na", "quadrupole_coupling_size_MHz": 0.505, "highest_NQR_line_MHz": 0.253}, "H": {"Vzz_1e21_V_per_m2": 0.49, "asymmetry": 0.02, "isotope": "2H", "quadrupole_coupling_size_MHz": 0.034, "highest_NQR_line_MHz": 0.026}, "I1": {"Vzz_1e21_V_per_m2": 47.0, "asymmetry": 0.13, "Vzz_axis": "towards a neighbouring H", "isotope": "127I", "quadrupole_coupling_size_MHz": 782, "highest_NQR_line_MHz": 234}, "I2": {"Vzz_1e21_V_per_m2": 37.2, "asymmetry": 0.0, "Vzz_axis": "towards a neighbouring H", "isotope": "127I", "quadrupole_coupling_size_MHz": 620, "highest_NQR_line_MHz": 186}}}, "structure": {"cell": {"a": 15.891, "b": 4.574, "c": 6.786}, "sites": [["Na", "4c", 0.1246, 0.25, 0.0248], ["H", "4c", 0.375, 0.25, 0.0184], ["I", "4c", 0.3017, 0.25, 0.8072], ["I", "4c", 0.448, 0.25, 0.2537]], "relaxed_in": "r²SCAN+rVV10", "starting_structure": "a calculated one from the Alexandria database"}, "ground_state": {"method": "r²SCAN+rVV10", "program": "dft", "energy_above_hull_meV_per_atom": 38, "magnetic_order": "none"}, "notes_on_the_results": {"notes": ["By Löwdin's projections, I1's p orbital along the axis of Vzz holds 1.50 electrons, and the two across it 1.93 each on average; I2's p orbital along the axis of Vzz holds 1.60 electrons, and the two across it 1.94 each on average. These counts move charge from anions to cations, so they compare only between sites with like neighbours, and to about 0.03 electron. In our tests such counts followed large changes of a gradient, but not always those of about 10%."]}, "run_times": {"this_property": ["r²SCAN+rVV10 single point with electric field gradients (16 atoms, 80 k-points): 14 s on 16 vCPUs (Intel Xeon).", "r²SCAN+rVV10 single point (16 atoms, 80 k-points): 16 s on 16 vCPUs (Intel Xeon).", "Together these used 8.0 vCPU-minutes."]}}